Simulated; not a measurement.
{"formula": "CaLaGa3O7", "space_group": "Cmm2", "property": "infrared spectrum", "method": {"name": "r²SCAN, from the harmonic vibrations at Γ and the Born charges", "program": "dft", "known_error": "In our tests of r²SCAN on 200 measured infrared and Raman lines of 41 crystals, half of the frequencies were within 1.6% and nine in ten within 7%, soft ones worst, but no intensity was compared with a measurement."}, "notes": ["By symmetry, the optical modes are 13A2, seen in Raman spectra alone; and 20A1 + 18B1 + 18B2, seen in both Raman and infrared spectra.", "Only a few kinds of bond are examined in naming a mode's motion, so it may also stretch others.", "The lines are at their harmonic, transverse frequencies, and a negative one is imaginary. Stability away from Γ wasn't calculated. Intensities are areas, averaged over directions and for a mole of the formula as it's written. A relative one has the largest as 100, and is null where symmetry forbids the line. Brackets give the direction of the field that is absorbed. Only the main shares of the kinetic energy are given.", "The remaining notes are on the crystal's structure and ground state.", "The gap in r²SCAN is typically 20 to 30% too narrow, by our tests."], "caution": "Some of these results are doubtful; see the notes after them.", "structure": {"cell": {"a": 11.117, "b": 11.372, "c": 5.267}, "sites": [["Ca", "4d", 0.1589, 0, 0], ["La", "4e", 0, 0.3357, 0.0256], ["Ga", "4c", 0.25, 0.25, 0.5288], ["Ga", "4d", 0.3514, 0, 0.5524], ["Ga", "4e", 0, 0.14, 0.4822], ["O", "2a", 0, 0, 0.3125], ["O", "2b", 0, 0.5, 0.7105], ["O", "4d", 0.3608, 0, 0.2108], ["O", "4e", 0, 0.1399, 0.8239], ["O", "8f", 0.124, 0.2179, 0.3166], ["O", "8f", 0.2139, 0.3756, 0.733]], "relaxed_in": "r²SCAN", "starting_structure": "a calculated one from the Materials Project"}, "values": {"infrared_active_lines": 56, "strongest_line_cm-1": null, "as_calculated_for_the_unstable_structure": {"strongest_line_cm-1": 234, "its_intensity_km_per_mol": 696, "total_intensity_km_per_mol": 7278, "highest_polar_longitudinal_frequency_cm-1": 807, "lines": [{"frequency_cm-1": -26, "symmetry": "A2", "relative_intensity": null, "raman_active": true, "kinetic_energy": "Ca 45%, O 43%"}, {"frequency_cm-1": 58, "symmetry": "B1 (∥ a)", "relative_intensity": 1, "raman_active": true, "kinetic_energy": "O 59%, Ga 25%, Ca 16%"}, {"frequency_cm-1": 63, "symmetry": "A2", "relative_intensity": null, "raman_active": true, "kinetic_energy": "La 78%"}, {"frequency_cm-1": 67, "symmetry": "B2 (∥ b)", "relative_intensity": 0, "raman_active": true, "kinetic_energy": "La 45%, O 33%, Ga 22%"}, {"frequency_cm-1": 99, "symmetry": "B2 (∥ b)", "relative_intensity": 34, "raman_active": true, "kinetic_energy": "La 39%, Ga 24%, O 21%"}, {"frequency_cm-1": 104, "symmetry": "B1 (∥ a)", "relative_intensity": 0, "raman_active": true, "kinetic_energy": "Ga 57%, O 20%, La 18%"}, {"frequency_cm-1": 114, "symmetry": "B2 (∥ b)", "relative_intensity": 0, "raman_active": true, "kinetic_energy": "Ga 71%"}, {"frequency_cm-1": 116, "symmetry": "B1 (∥ a)", "relative_intensity": 23, "raman_active": true, "kinetic_energy": "La 43%, Ga 35%, O 20%"}, {"frequency_cm-1": 122, "symmetry": "A1 (∥ c)", "relative_intensity": 2, "raman_active": true, "kinetic_energy": "La 59%, Ca 28%"}, {"frequency_cm-1": 137, "symmetry": "A1 (∥ c)", "relative_intensity": 3, "raman_active": true, "kinetic_energy": "Ga 36%, La 31%, O 27%"}, {"frequency_cm-1": 142, "symmetry": "A2", "relative_intensity": null, "raman_active": true, "kinetic_energy": "Ga 48%, O 31%, Ca 15%"}, {"frequency_cm-1": 146, "symmetry": "B1 (∥ a)", "relative_intensity": 10, "raman_active": true, "kinetic_energy": "Ca 61%, O 24%"}, {"frequency_cm-1": 146, "symmetry": "B2 (∥ b)", "relative_intensity": 5, "raman_active": true, "kinetic_energy": "Ca 45%, O 23%, La 19%"}, {"frequency_cm-1": 157, "symmetry": "A2", "relative_intensity": null, "raman_active": true, "kinetic_energy": "Ga 72%, O 26%"}, {"frequency_cm-1": 158, "symmetry": "A1 (∥ c)", "relative_intensity": 11, "raman_active": true, "kinetic_energy": "Ga 65%, O 23%"}, {"frequency_cm-1": 165, "symmetry": "B1 (∥ a)", "relative_intensity": 4, "raman_active": true, "kinetic_energy": "Ga 42%, O 29%, Ca 27%"}, {"frequency_cm-1": 165, "symmetry": "B2 (∥ b)", "relative_intensity": 1, "raman_active": true, "kinetic_energy": "O 44%, Ga 32%, Ca 19%"}, {"frequency_cm-1": 169, "symmetry": "A1 (∥ c)", "relative_intensity": 0, "raman_active": true, "kinetic_energy": "Ga 44%, La 25%, O 23%"}, {"frequency_cm-1": 170, "symmetry": "A2", "relative_intensity": null, "raman_active": true, "kinetic_energy": "Ga 53%, O 25%, Ca 20%"}, {"frequency_cm-1": 179, "symmetry": "B2 (∥ b)", "relative_intensity": 5, "raman_active": true, "kinetic_energy": "La 45%, O 31%, Ga 24%"}, {"frequency_cm-1": 195, "symmetry": "A1 (∥ c)", "relative_intensity": 23, "raman_active": true, "kinetic_energy": "Ca 40%, Ga 23%, O 23%"}, {"frequency_cm-1": 207, "symmetry": "B1 (∥ a)", "relative_intensity": 0, "raman_active": true, "kinetic_energy": "O 62%, Ga 37%"}, {"frequency_cm-1": 209, "symmetry": "A1 (∥ c)", "relative_intensity": 0, "raman_active": true, "kinetic_energy": "O 48%, Ga 31%, La 20%"}, {"frequency_cm-1": 214, "symmetry": "A2", "relative_intensity": null, "raman_active": true, "kinetic_energy": "O 78%, Ga 16%"}, {"frequency_cm-1": 214, "symmetry": "B1 (∥ a)", "relative_intensity": 21, "raman_active": true, "kinetic_energy": "O 52%, Ga 30%, Ca 17%"}, {"frequency_cm-1": 221, "symmetry": "B2 (∥ b)", "relative_intensity": 0, "raman_active": true, "kinetic_energy": "Ga 58%, O 39%"}, {"frequency_cm-1": 228, "symmetry": "A1 (∥ c)", "relative_intensity": 0, "raman_active": true, "kinetic_energy": "Ga 73%, O 23%"}, {"frequency_cm-1": 230, "symmetry": "A2", "relative_intensity": null, "raman_active": true, "kinetic_energy": "O 89%"}, {"frequency_cm-1": 230, "symmetry": "B1 (∥ a)", "relative_intensity": 33, "raman_active": true, "kinetic_energy": "O 45%, Ga 42%"}, {"frequency_cm-1": 234, "symmetry": "B2 (∥ b)", "relative_intensity": 100, "raman_active": true, "kinetic_energy": "O 83%, Ga 15%"}, {"frequency_cm-1": 235, "symmetry": "A1 (∥ c)", "relative_intensity": 5, "raman_active": true, "kinetic_energy": "Ca 43%, O 29%, Ga 18%"}, {"frequency_cm-1": 241, "symmetry": "B1 (∥ a)", "relative_intensity": 0, "raman_active": true, "kinetic_energy": "Ca 44%, O 34%, Ga 21%"}, {"frequency_cm-1": 252, "symmetry": "B2 (∥ b)", "relative_intensity": 6, "raman_active": true, "kinetic_energy": "Ga 52%, O 47%"}, {"frequency_cm-1": 258, "symmetry": "A1 (∥ c)", "relative_intensity": 17, "raman_active": true, "kinetic_energy": "O 62%, Ca 26%"}, {"frequency_cm-1": 270, "symmetry": "B1 (∥ a)", "relative_intensity": 75, "raman_active": true, "kinetic_energy": "O 67%, Ga 29%"}, {"frequency_cm-1": 276, "symmetry": "B2 (∥ b)", "relative_intensity": 38, "raman_active": true, "kinetic_energy": "O 73%, Ga 26%"}, {"frequency_cm-1": 284, "symmetry": "A2", "relative_intensity": null, "raman_active": true, "kinetic_energy": "O 78%, Ga 20%"}, {"frequency_cm-1": 297, "symmetry": "A1 (∥ c)", "relative_intensity": 12, "raman_active": true, "kinetic_energy": "O 73%, Ca 17%"}, {"frequency_cm-1": 301, "symmetry": "B1 (∥ a)", "relative_intensity": 24, "raman_active": true, "kinetic_energy": "O 71%, Ga 21%"}, {"frequency_cm-1": 302, "symmetry": "A2", "relative_intensity": null, "raman_active": true, "kinetic_energy": "O 72%, Ga 17%"}, {"frequency_cm-1": 311, "symmetry": "B2 (∥ b)", "relative_intensity": 22, "raman_active": true, "kinetic_energy": "O 65%, Ga 26%"}, {"frequency_cm-1": 330, "symmetry": "A1 (∥ c)", "relative_intensity": 2, "raman_active": true, "kinetic_energy": "O 72%, Ga 21%"}, {"frequency_cm-1": 399, "symmetry": "B1 (∥ a)", "relative_intensity": 3, "raman_active": true, "kinetic_energy": "O 75%, Ga 24%"}, {"frequency_cm-1": 411, "symmetry": "B2 (∥ b)", "relative_intensity": 16, "raman_active": true, "kinetic_energy": "O 88%"}, {"frequency_cm-1": 414, "symmetry": "A1 (∥ c)", "relative_intensity": 2, "raman_active": true, "kinetic_energy": "O 87%"}, {"frequency_cm-1": 465, "symmetry": "A1 (∥ c)", "relative_intensity": 26, "raman_active": true, "kinetic_energy": "O 79%, Ga 21%", "motion": "stretches Ga–O"}, {"frequency_cm-1": 503, "symmetry": "B1 (∥ a)", "relative_intensity": 0, "raman_active": true, "kinetic_energy": "O 83%, Ga 17%", "motion": "stretches Ga–O"}, {"frequency_cm-1": 509, "symmetry": "B2 (∥ b)", "relative_intensity": 5, "raman_active": true, "kinetic_energy": "O 79%, Ga 21%", "motion": "stretches Ga–O"}, {"frequency_cm-1": 512, "symmetry": "A2", "relative_intensity": null, "raman_active": true, "kinetic_energy": "O 85%, Ga 15%", "motion": "stretches Ga–O"}, {"frequency_cm-1": 515, "symmetry": "A2", "relative_intensity": null, "raman_active": true, "kinetic_energy": "O 81%, Ga 18%", "motion": "stretches Ga–O"}, {"frequency_cm-1": 516, "symmetry": "A1 (∥ c)", "relative_intensity": 31, "raman_active": true, "kinetic_energy": "O 76%, Ga 24%", "motion": "stretches Ga–O"}, {"frequency_cm-1": 521, "symmetry": "B1 (∥ a)", "relative_intensity": 11, "raman_active": true, "kinetic_energy": "O 79%, Ga 21%", "motion": "stretches Ga–O"}, {"frequency_cm-1": 533, "symmetry": "B2 (∥ b)", "relative_intensity": 17, "raman_active": true, "kinetic_energy": "O 78%, Ga 22%", "motion": "stretches Ga–O"}, {"frequency_cm-1": 536, "symmetry": "A1 (∥ c)", "relative_intensity": 22, "raman_active": true, "kinetic_energy": "O 81%, Ga 19%", "motion": "stretches Ga–O"}, {"frequency_cm-1": 552, "symmetry": "A1 (∥ c)", "relative_intensity": 97, "raman_active": true, "kinetic_energy": "O 75%, Ga 24%", "motion": "stretches Ga–O"}, {"frequency_cm-1": 645, "symmetry": "B1 (∥ a)", "relative_intensity": 67, "raman_active": true, "kinetic_energy": "O 88%", "motion": "stretches Ga–O"}, {"frequency_cm-1": 648, "symmetry": "B2 (∥ b)", "relative_intensity": 90, "raman_active": true, "kinetic_energy": "O 88%", "motion": "stretches Ga–O"}, {"frequency_cm-1": 649, "symmetry": "B1 (∥ a)", "relative_intensity": 23, "raman_active": true, "kinetic_energy": "O 87%", "motion": "stretches Ga–O"}, {"frequency_cm-1": 660, "symmetry": "B2 (∥ b)", "relative_intensity": 4, "raman_active": true, "kinetic_energy": "O 89%", "motion": "stretches Ga–O"}, {"frequency_cm-1": 661, "symmetry": "A1 (∥ c)", "relative_intensity": 75, "raman_active": true, "kinetic_energy": "O 89%", "motion": "stretches Ga–O"}, {"frequency_cm-1": 673, "symmetry": "B1 (∥ a)", "relative_intensity": 39, "raman_active": true, "kinetic_energy": "O 90%", "motion": "stretches Ga–O"}, {"frequency_cm-1": 674, "symmetry": "A1 (∥ c)", "relative_intensity": 3, "raman_active": true, "kinetic_energy": "O 92%", "motion": "stretches Ga–O"}, {"frequency_cm-1": 677, "symmetry": "A2", "relative_intensity": null, "raman_active": true, "kinetic_energy": "O 90%", "motion": "stretches Ga–O"}, {"frequency_cm-1": 693, "symmetry": "B2 (∥ b)", "relative_intensity": 15, "raman_active": true, "kinetic_energy": "O 90%", "motion": "stretches Ga–O"}, {"frequency_cm-1": 745, "symmetry": "A1 (∥ c)", "relative_intensity": 4, "raman_active": true, "kinetic_energy": "O 92%", "motion": "stretches Ga–O"}, {"frequency_cm-1": 749, "symmetry": "A2", "relative_intensity": null, "raman_active": true, "kinetic_energy": "O 94%", "motion": "stretches Ga–O"}, {"frequency_cm-1": 770, "symmetry": "A1 (∥ c)", "relative_intensity": 2, "raman_active": true, "kinetic_energy": "O 96%", "motion": "stretches Ga–O"}, {"frequency_cm-1": 787, "symmetry": "B1 (∥ a)", "relative_intensity": 2, "raman_active": true, "kinetic_energy": "O 93%", "motion": "stretches Ga–O"}, {"frequency_cm-1": 798, "symmetry": "B2 (∥ b)", "relative_intensity": 11, "raman_active": true, "kinetic_energy": "O 92%", "motion": "stretches Ga–O"}]}}, "ground_state": {"method": "r²SCAN", "program": "dft", "energy_above_hull_meV_per_atom": 2, "magnetic_order": "none"}, "notes_on_the_results": {"notes": ["The second strongest line, at 552 cm⁻¹, is 97% as strong as the strongest, so a small error could make them change places. No line or strength counts as a value, since the structure is unstable.", "The Born charges, as means over directions and each element's atoms, are 2.49 for Ca, 4.02 for La, 2.62 for Ga and −2.05 for O. A line's dipole needn't follow from the mean Born charges, since their principal values run from −2.68 to −1.46 for O.", "An imaginary frequency means that in r²SCAN the crystal would distort along that vibration. Moving the atoms along the vibration at 26i cm⁻¹ would lower the space group to P2."]}, "run_times": {"this_property": ["r²SCAN DFPT Γ-point phonons, permittivity and Born charges with their ground state (24 atoms, 24 k-points, further k-points of its own for the field's response): 2.6 min on 4 vCPUs (AMD EPYC 9R45)."]}}